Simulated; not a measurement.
{"formula": "Sc10As3Se3", "space_group": "P-62m", "property": "magnetic moments under pressure", "method": {"name": "r²SCAN, from cells of slightly less and more volume with the shape and atoms relaxed, at 0 K", "program": "dft", "known_error": "In our tests of r²SCAN on three strongly magnetic metals, the net moment's fall with pressure was within 12% of the measured one in two of them, but three times too small in YFe₂, and in 29 crystals whose d ln m/d ln V was 1 or more, another meta-GGA found no magnetic order in half, and typically differed by a factor of two in the rest."}, "caution": "The crystal's structure or ground state is in some doubt; see the notes after the results.", "values": {"log_moment_slope_with_log_volume": 1.59, "hydrostatic_bulk_modulus_GPa": 90.5}, "structure": {"cell": {"a": 8, "c": 5.571}, "sites": [["Sc", "3f", 0.2537, 0, 0], ["Sc", "3g", 0.7456, 0, 0.5], ["Sc", "4h", "1/3", "2/3", 0.249], ["As", "3f", 0.6178, 0, 0], ["Se", "3g", 0.3802, 0, 0.5]], "relaxed_in": "r²SCAN", "starting_structure": "a calculated one from the Alexandria database"}, "ground_state": {"method": "r²SCAN", "program": "dft", "energy_above_hull_meV_per_atom": 105, "magnetic_order": "antiferromagnetic"}, "notes_on_the_results": {"notes": ["With 2% less and more volume (steps of 0.02 in ln V), and the shape and atoms relaxed, in the same magnetic order, the pressure changes by +1.89 and −1.73 GPa, which is a bulk modulus of 90.5 GPa. Each 1% of volume changes a by 0.30% and c by 0.39%.", "The integral of the spin density's size, which is 0.11 μB per atom, changes by −3.14% when squeezed and by +3.21% when stretched, so d ln m/d ln V is 1.59.", "The remaining notes are on the crystal's structure and ground state.", "DFT often gives a metal weak moments that the real one lacks, so this one's may not be real."]}, "run_times": {"this_property": ["r²SCAN relaxation in a fixed cell, 5 runs (32 atoms, 245 k-points, spin-polarised): from 96 s to 3.3 min (both of those: 3 steps) on 16 vCPUs (AMD EPYC), summing to 11 min."]}}